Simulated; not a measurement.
{"formula": "Li4BiMnO6", "space_group": "C2", "property": "magnetic ordering temperature, exchange couplings and magnons", "method": {"name": "r²SCAN+U (U = 1.7 eV on Mn) fit to collinear orders' energies, with a classical Monte Carlo", "program": "The DFT code and UppASD 6.0.2", "known_error": "On oxides and fluorides with a U it was mostly too low, and came within a quarter of the measured ordering temperature for 7 of 9 in our first test but only 1 of 11 in a second, where it gave 0.1 to 2 times the measured one, and it was far too high for a ferromagnetic iodide."}, "notes": ["These values belong to the calculated collinear order, which may well not be the real one, and another order would have others.", "The couplings are from the energies of collinear orders, with the relaxed crystal held. 10 runs were made, in cells of up to 24 atoms. The k-meshes have 40 to 50 points.", "They are fitted to E = −Σ J e·e over pairs of unit vectors, so a positive J favours parallel spins. There are 5 couplings, out to 6.8 Å, which take in those of longer bonds. They have as many terms as there are energies, so nothing tests the fit.", "The model leaves out anisotropy, which can hold a collinear order against a small gain.", "The Curie–Weiss temperature is much rougher than an ordering temperature, and can have the wrong sign where couplings compete.", "A coupling's neighbours are the number of such pairs that an atom of its first site has, on average.", "With the same couplings, quantum spins S would have mean-field and Curie–Weiss temperatures (S + 1)/S times as large as these classical ones.", "With a U the couplings and magnons may still be too strong. Classical spins order too low, which can hide that in the temperature.", "The values leave out spin–orbit coupling.", "The remaining notes are on the crystal's structure and ground state.", "In our tests on oxides, the gap in r²SCAN with a U missed measured ones by 0.5 eV on average, and was about as often too wide as too narrow.", "r²SCAN+U can choose the wrong magnetic order, or give one to a crystal that really has none."], "caution": "Some of these results are doubtful; see the notes after them.", "structure": {"cell": {"a": 5.19, "b": 9.258, "c": 5.145, "beta": 107.85}, "sites": [["Li", "2a", 0, 0, 0], ["Li", "2a", 0, 0.3094, 0], ["Li", "2a", 0, 0.6696, 0], ["Li", "2b", 0, 0.1573, 0.5], ["Bi", "2b", 0, 0.4927, 0.5], ["Mn", "2b", 0, 0.8232, 0.5], ["O", "4c", 0.2344, 0.8266, 0.2765], ["O", "4c", 0.2357, 0.6556, 0.7431], ["O", "4c", 0.2492, 0.4779, 0.2552]], "relaxed_in": "r²SCAN+U (U = 1.7 eV on Mn)", "starting_structure": "a calculated one from the Open Quantum Materials Database"}, "values": {"neel_temperature_K": null, "mean_field_temperature_K": null, "curie_weiss_temperature_K": -23, "model_keeps_the_order": false, "magnon_bandwidth_meV": null, "mean_spins_with_what_they_induce_μB": {"Mn": 4.0}, "chief_couplings": [{"pair": "Mn–Mn", "distance_Å": 5.14, "neighbours": 2, "spins": "parallel", "J_meV": 0.03}, {"pair": "Mn–Mn", "distance_Å": 5.19, "neighbours": 2, "spins": "opposed", "J_meV": -2.07}, {"pair": "Mn–Mn", "distance_Å": 5.31, "neighbours": 4, "spins": "half opposed", "J_meV": -0.41}, {"pair": "Mn–Mn", "distance_Å": 6.09, "neighbours": 2, "spins": "opposed", "J_meV": -0.21}, {"pair": "Mn–Mn", "distance_Å": 6.81, "neighbours": 4, "spins": "half opposed", "J_meV": 0.05}]}, "ground_state": {"method": "r²SCAN+U", "program": "dft", "energy_above_hull_meV_per_atom": 88, "magnetic_order": "antiferromagnetic"}, "notes_on_the_results": {"notes": ["All of one atom's couplings add up to: Mn +4.63 meV. In such a sum each counts as positive where it favours this order. In the model, parallel spins lie 5.3 meV per spin above this order, with the structure held.", "Cooled in UppASD, the model ends in a spiral or canted state, 0.07 meV per spin below this order. That gain is 2.9% of the cooled state's energy. In that state the Mn–Mn pairs at 5.31 Å that are parallel in this order have a mean cosine of −0.14, and the Mn–Mn pairs at 5.31 Å that are opposed in this order have a mean cosine of −0.09.", "In a classical Monte Carlo (UppASD) the cooled state orders at 7.1 K, against 18 K in mean field. Since that state isn't the collinear order that was calculated, neither of its temperatures is given as a value."]}, "run_times": {"this_property": ["r²SCAN+U single point, 4 runs (24 atoms, spin-polarised): from 12 s (50 k-points) to 22 s (48 k-points) on 16 vCPUs (Intel Xeon), summing to 71 s.", "r²SCAN+U single point, 6 runs (24 atoms, 40 k-points, spin-polarised): 30 to 61 s each on 4 vCPUs (Intel Xeon), summing to 4.2 min.", "UppASD, classical Heisenberg Monte Carlo temperature scan with the model's ground state (2 spins and 14 couplings per cell, supercells of some thousands of spins): 21 s on 16 vCPUs (AMD EPYC).", "Together these used 41 vCPU-minutes."]}}